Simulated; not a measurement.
{"formula": "EuTi(BO3)2", "space_group": "R-3", "property": "magnetic ground state among collinear orders", "method": {"name": "r²SCAN", "program": "dft", "known_error": "On compounds whose moments are Eu's in our tests, it told rightly whether a magnet has a net moment or is an antiferromagnet in 40 of 65, gave a net moment to 25 of the 51 antiferromagnets, and gave moments to all 6 that have no magnetic order. Its competing phases and elements may have used any of our builds. Put on one zero, their energies agreed within 0.13 meV per atom in nine of ten, but about one magnetic run in fifty ended in another state."}, "notes": ["The moments are spins alone, and a site's is that within a sphere whose radius is about 0.4 of its atom's shortest bond.", "r²SCAN can make the volume of a compound of divalent Eu 5% too small.", "r²SCAN puts europium's filled 4f states too high, so the real gap may be much wider than r²SCAN's."], "caution": "Some of these results are doubtful; see the notes after them.", "structure": {"cell": {"a": 4.891, "c": 16.067}, "sites": [["Eu", "3a", 0, 0, 0], ["Ti", "3b", 0, 0, 0.5], ["B", "6c", 0, 0, 0.2367], ["O", "18f", 0.0279, 0.4196, 0.9059]], "relaxed_in": "r²SCAN", "starting_structure": "a calculated one from the Open Quantum Materials Database"}, "values": {"magnetic_order": "ferromagnetic", "kind_of_order_is_decided_in_this_method": true, "net_moment_μB_per_formula_unit": 7.0, "magnetisation_T": 0.74, "site_moments_μB": {"Eu": 6.59, "Ti": 0.2}, "list_of_orders": [{"order": "parallel spins", "energy_meV_per_magnetic_atom": 0}, {"order": "spins opposed in 1/3 of the Eu–Eu pairs at 4.89 Å and 1/6 at 6.05 Å", "energy_meV_per_magnetic_atom": 10.1}, {"order": "spins opposed in 2/3 of the Eu–Eu pairs at 4.89 Å and 2/3 at 6.05 Å", "energy_meV_per_magnetic_atom": 12.2}, {"order": "spins opposed in 2/3 of the Eu–Eu pairs at 4.89 Å and 1/3 at 6.05 Å", "energy_meV_per_magnetic_atom": 21}]}, "ground_state": {"method": "r²SCAN", "program": "dft", "energy_above_hull_meV_per_atom": 6}, "notes_on_the_results": {"notes": ["By their coarse meshes of k-points, the list's energies can be several meV off.", "This is the lowest state found from five collinear starts. The list's distances and energies, per Eu, are from rougher runs with fewer k-points, on the structure relaxed from parallel spins. With the two compared states relaxed and with the full k-points, the best other state of short period (spins opposed in 2/3 of the pairs at 4.89 Å and 2/3 at 6.05 Å) lies 11.8 meV per Eu higher. An order that turns over less often, as with two layers up and two down, or unevenly, as with one spin in four, lies closer to parallel spins, at +9.2 meV per Eu with the full k-points, but isn't counted as the best other state. The list leaves out further states, from +22 up."]}}